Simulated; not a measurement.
{"formula": "RbMgF3", "space_group": "P6_3/mmc", "property": "point defect", "of": {"defect": "interstitial Mg"}, "method": {"name": "r²SCAN supercell at one k-point, searched from several starting structures in PBEsol, corrected for its size, and set against HSE06's band edges", "program": "VASP 6.6.1, with our DFT code for the band edges and the permittivity, and pydefect 0.10.1 for the correction"}, "notes": ["Charges from +2 to 0 were calculated, in a supercell of 90 atoms whose images lie 10.1 Å apart. There, at one mean-value k-point, away from Γ, VASP relaxed seven defect structures with PBEsol, and then, with r²SCAN, the best at each charge that the defect held. A relaxation stops, often at its first step in the second functional, once it is predicted to gain under 4 meV more in the first or 8 meV in the second, and that gain is counted. One that runs out of steps may have up to 50 meV left. The size correction (after Kumagai and Oba) uses a static permittivity of 5.6 to 6.0 by axis.", "Only its likeliest places were calculated, so a lower one may have been missed. Only the nearest neighbours are listed, so longer bonds may be left out. HSE06 often makes so wide a gap too narrow, by a few tenths of an eV or, in the widest, by over 2 eV, so levels may lie further from one edge or both than is given, and one just inside the true gap may be missed. The edges' error also passes into the formation energies of charged states, and of those with a shallow or localised carrier.", "The remaining notes are on the crystal's structure and ground state.", "The gap of a halide in r²SCAN is typically 25 to 35% too narrow, by our tests."], "caution": "Some of these results are doubtful; see the notes after them.", "values": {"host_band_gap_eV": 9.3, "stable_charges": [2, 1, 0], "further_charges_may_be_stable": true, "transition_levels": [{"charges": "+2/+1", "above_valence_band_eV": 6.8, "below_conduction_band_eV": 2.5}, {"charges": "+1/0", "above_valence_band_eV": 8.09, "below_conduction_band_eV": 1.2}], "formation_energy_with_fermi_level_at_valence_band_top_eV": {"+2": -8.9, "+1": -2.1, "0": 6.0}, "formation_energy_with_fermi_level_in_mid_gap_eV": 0.4, "growth_for_these_energies": {"favours_the_defect": "most", "chemical_potentials_from_elements_at_0_K_eV": {"Mg": 0.0}, "in_equilibrium_with": ["elemental Mg"]}, "opposite_growth": {"chemical_potentials_from_elements_at_0_K_eV": {"Mg": -9.57}, "in_equilibrium_with": ["F₂ gas at 1000 K and 1 bar", "solid Rb₄Mg₃F₁₀ from Alexandria"], "adds_to_formation_energy_eV": 9.57}, "unpaired_electrons": {"+2": 0, "+1": 1, "0": 0}, "capture_of_a_carrier": {"charge_before": 1, "captures": "hole", "zero_phonon_line_eV": 6.8, "relaxation_energy_eV": 1.55, "mean_phonon_energy_meV": 46, "huang_rhys_factor": 33.5, "classical_barrier_to_nonradiative_capture_eV": 4.43, "emission_peak_if_radiative_eV": 5.25, "emission_width_at_300_K_eV": 0.75}}, "structure": {"cell": {"a": 5.827, "c": 14.191}, "sites": [["Rb", "2b", 0, 0, 0.25], ["Rb", "4f", "1/3", "2/3", 0.0977], ["Mg", "2a", 0, 0, 0], ["Mg", "4f", "1/3", "2/3", 0.6528], ["F", "6h", 0.5202, 0.0404, 0.25], ["F", "12k", 0.1659, 0.3318, 0.5797]], "relaxed_in": "r²SCAN", "starting_structure": "a calculated one from the Materials Project"}, "ground_state": {"method": "r²SCAN", "program": "our DFT code", "energy_above_hull_meV_per_atom": 0, "magnetic_order": "none"}, "notes_on_the_results": {"notes": ["Aligned by the mean electrostatic potential, HSE06's valence-band top lies 1.10 eV below r²SCAN's, and its conduction-band bottom 0.19 eV above r²SCAN's, whose gap is 8.00 eV with the supercell's settings. Unless it is said below, a deep level stays put while those edges move, so its depth changes by that edge's shift.", "At a charge of +2, it has 3 F at 1.79 Å. At a charge of +1, with one unpaired electron and 70% of the atoms' spin on one Rb and one Mg, it has 3 F at 1.87 Å, and one Rb atom has moved 0.9 Å away from it. At a charge of 0, it has 3 F at 1.92 Å, and one Rb atom has moved 1.0 Å away from it.", "At a charge of +1 the defect can capture a hole from the valence-band top, which frees 6.80 eV. The atoms then move, by 4.3 amu^½ Å in mass-weighted distance, and give 1.55 eV to phonons, so the emission peaks at 5.25 eV. Of that relaxation, 0.50 eV is the correction for the cell's size, mostly for the ions' polarisation beyond it. The motion and its forces are only those within the cell. By the forces that set off that motion, the phonons' mean energy is 46 meV, and so the Huang–Rhys factor is 33. That makes the band 0.63 eV wide at half its height in the cold, and 0.75 eV at 300 K. The two states' parabolas cross 4.4 eV up, which is the classical barrier to capture without light. Any error in HSE06's gap passes into these energies. Stiff modes rule the phonons' mean energy, so the Huang–Rhys factor is a lower bound. The hole is taken from its band's edge, though by this method it first traps itself in this crystal, by 1.78 eV, which would lower the zero-phonon line by as much. In our tests in GaN, this method's emission peaks were 0.15 to 0.9 eV too low.", "No run was made at a negative charge, since the search stops where PBEsol shows no level of the defect's own for more electrons, so such a state isn't ruled out.", "F₂ is taken as no richer than at 1000 K and 1 bar, and all else is at 0 K. With the Fermi level less than 4.45 eV above the valence-band top its energy is below zero, so it would form until it had pushed the Fermi level back.", "Another form of this crystal is 4 meV per atom lower, so this one may be unstable to a distortion that this supercell can't hold."], "on_the_method": {"known_error": "This sort of defect wasn't checked systematically, but donors' levels deeper than 0.1 eV were 0.4 eV from measured ones on average, and anion vacancies' 0.6 eV; formation energies were 0.5 eV off for Schottky and Frenkel pairs, nearly all in halides, and a like calculation of neutral oxygen vacancies was 0.8 eV off."}}, "run_times": {"this_property": ["Our DFT code, r²SCAN single point (30 atoms, 32 k-points): 17 s on 4 vCPUs (AMD EPYC).", "Our DFT code, HSE06 single point (30 atoms, 32 k-points): 97 s on 16 vCPUs (AMD EPYC).", "Our DFT code, r²SCAN single point with band energies (30 atoms, 50 k-points, bands at 4 k-points): 20 s on 4 vCPUs (AMD EPYC).", "Our DFT code, r²SCAN DFPT Γ-point phonons, permittivity and Born charges with their ground state (30 atoms, 32 k-points, further k-points of its own for the field's response): 47 s on 16 vCPUs (AMD EPYC).", "pydefect, finite-size charge corrections, 9 runs: 2 to 3 s each on 4 vCPUs, summing to 24 s.", "Its runs, timed or not, include those on the perfect crystal, and any on an element, but not those behind its hull of competing phases."]}}